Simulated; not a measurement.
{"formula": "Cs2Mn3Cl8", "space_group": "C2/m", "property": "Bader charges", "method": {"name": "r²SCAN+U+rVV10 (U = 1.7 eV on Mn), with Bader's analysis of the density", "program": "our DFT code", "known_error": "In our tests on over 100 crystals, our DFT code's and VASP's mean charges of an element differed by 0.01 e in the median, and by about 0.3 e at most, in perchlorates, where our DFT code's match a calculation with all the electrons."}, "notes": ["A Bader charge is not an oxidation state: in a salt it's usually smaller, and in an alloy it also counts how the atoms share the space.", "Our own script averages the atoms' charges, and gives any maximum of the density on a bond between two like atoms of a non-metal or metalloid to those atoms.", "The remaining notes are on the crystal's structure and ground state.", "In our tests on five chlorides and bromides, the gap in r²SCAN with a U was up to 1.5 eV too narrow.", "r²SCAN+U+rVV10 can choose the wrong magnetic order, or give one to a crystal that really has none."], "structure": {"cell": {"a": 16.378, "b": 7.595, "c": 6.577, "beta": 106.64}, "sites": [["Cs", "4i", 0.2617, 0, 0.8284], ["Mn", "2a", 0, 0, 0], ["Mn", "4h", 0, 0.2601, 0.5], ["Cl", "4i", 0.0898, 0, 0.3937], ["Cl", "4i", 0.4009, 0, 0.5446], ["Cl", "8j", 0.0861, 0.2323, 0.8829]], "relaxed_in": "r²SCAN+U+rVV10 (U = 1.7 eV on Mn)", "starting_structure": "a calculated one from the Alexandria database"}, "values": {"mean_charges_e": {"Cs": 0.88, "Mn": 1.46, "Cl": -0.77}, "mean_basin_volumes_Å3": {"Cs": 38.1, "Mn": 11.5, "Cl": 31.6}}, "ground_state": {"method": "r²SCAN+U+rVV10", "program": "our DFT code", "energy_above_hull_meV_per_atom": 65, "magnetic_order": "antiferromagnetic"}, "notes_on_the_results": {"notes": ["The basins leave out 7% of the cell, where the density is under 0.001 electrons per bohr³."]}, "run_times": {"this_property": ["Our DFT code, r²SCAN+U+rVV10 single point with Bader charges (26 atoms, 64 k-points, spin-polarised): 2.6 min on 16 vCPUs (Intel Xeon)."]}}